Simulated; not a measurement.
{"formula": "BiInTeO6", "space_group": "P-31c", "property": "spin–orbit splittings at the band edges", "method": {"name": "r²SCAN with spin–orbit coupling", "program": "dft", "known_error": "In our tests on 11 semiconductors with no atom heavier than tellurium, r²SCAN's split-off energies were typically 5% under the measured ones (in Carrier and Wei, arXiv:cond-mat/0403409), while its gaps are usually too narrow, and its spin splittings have had only one test against measurement (Sakano et al., arXiv:1205.3005)."}, "notes": ["The bands, and so the gap, were made self-consistent with spin–orbit coupling, with no atom moved.", "The crystal has an inversion, which with time reversal keeps every level twofold, so no band's spins are split.", "Coordinates of k are in the reciprocal axes of the conventional cell.", "The remaining notes are on the crystal's structure and ground state.", "With spin–orbit coupling a gap in r²SCAN is usually too narrow, so it needn't be nearer the real one than the gap without."], "structure": {"cell": {"a": 5.42, "c": 9.764}, "sites": [["Bi", "2b", 0, 0, 0], ["In", "2c", "1/3", "2/3", 0.25], ["Te", "2d", "2/3", "1/3", 0.25], ["O", "12i", 0.0312, 0.378, 0.6386]], "relaxed_in": "r²SCAN", "starting_structure": "a calculated one from the Alexandria database"}, "values": {"r²SCAN_gap_without_the_coupling_eV": 2.63, "r²SCAN_gap_with_the_coupling_eV": 2.27, "valence_top_at": "near k = (0.33, 0.33, 0.29)", "conduction_bottom_at": "Γ", "valence_spin_splitting_meV": 0, "valence_spin_splitting_coefficient_α_eV_Å": 0, "conduction_spin_splitting_meV": 0, "conduction_spin_splitting_coefficient_α_eV_Å": 0}, "ground_state": {"method": "r²SCAN", "program": "dft", "energy_above_hull_meV_per_atom": 22, "magnetic_order": "none"}, "notes_on_the_results": {"notes": ["Without the coupling, neither edge is a threefold level that lies clear of the other bands, so no split-off energy is given.", "The remaining notes are on the crystal's structure and ground state.", "Without spin–orbit coupling, a wide gap in r²SCAN of an oxide of Bi is typically within about 10% of the measured edge of absorption."]}, "run_times": {"this_property": ["r²SCAN+SOC single point with band energies (18 atoms, 48 k-points, with a search for the band edges over many further k-points): 13 s on 16 vCPUs (AMD EPYC)."]}}